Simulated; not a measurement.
{"formula": "SrCaGa4", "space_group": "Immm", "property": "plasma frequency and Fermi velocity", "method": {"name": "r²SCAN", "program": "The DFT code and BoltzTraP2 26.3.1", "known_error": "In our tests on 28 metals, its plasma frequencies missed the measured ones by 13% in the median and were mostly too high, most of all in the magnets Fe and FeSn, at 1.7 and 2.6 times the measured."}, "notes": ["BoltzTraP2 interpolated the bands from 645 irreducible k-points. The sums over the Fermi surface are at 300 K, without spin–orbit coupling. The plasma frequency is Drude's, unscreened. All electrons are taken to have one mean free path λ, which isn't calculated. Correlations that make electrons heavier are left out."], "values": {"plasma_frequency_eV": 3.94, "rms_fermi_velocity_1e5_m_per_s": 6.05, "resistivity_times_mean_free_path_1e-16_ohm_m2": 20.5, "lowest_plasma_frequency_eV": 3.2, "highest_plasma_frequency_eV": 4.32, "resistivity_times_mean_free_path_along_best_axis_1e-16_ohm_m2": 17.4, "resistivity_times_mean_free_path_along_worst_axis_1e-16_ohm_m2": 28.2}, "structure": {"cell": {"a": 4.273, "b": 7.413, "c": 9.224}, "sites": [["Sr", "2a", 0, 0, 0], ["Ca", "2c", 0.5, 0.5, 0], ["Ga", "8l", 0, 0.3338, 0.2488]], "relaxed_in": "r²SCAN", "starting_structure": "a calculated one from the Alexandria database"}, "ground_state": {"method": "r²SCAN", "program": "dft", "energy_above_hull_meV_per_atom": 21, "magnetic_order": "none"}, "notes_on_the_results": {"notes": ["The plasma frequency is 4.32 eV along a, 4.19 along b and 3.20 along c, with a root mean square of 3.94. On their own k-mesh, these sums have 0.39 states per eV and atom at the Fermi level.", "The resistivity times λ is 17.4 × 10⁻¹⁶ Ω m² along a, 18.8 along b and 28.2 along c, with a harmonic mean of 20.5."]}, "run_times": {"this_property": ["r²SCAN single point with band energies (6 atoms, 360 k-points, bands at 98 k-points): 21 s on 4 vCPUs (Intel Xeon).", "r²SCAN single point with band energies, 4 runs (6 atoms, 360 k-points): from 7 s (bands at 320 k-points) to 12 s (bands at 645 k-points) on 16 vCPUs, summing to 37 s.", "BoltzTraP2, band interpolation and Boltzmann transport, 3 runs (6 atoms, 5 bands): from 6 s (98 irreducible k-points) to 9 s (244 irreducible k-points) on 4 vCPUs (AMD EPYC), summing to 23 s.", "Together these used 13 vCPU-minutes."]}}